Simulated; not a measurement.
{"formula": "CuCdAlTe3", "space_group": "Cm", "property": "point defect", "of": {"defect": "Te vacancy", "site": ["Te", "2a", 0.8347, 0, 0.606]}, "method": {"name": "HSE06 supercell at one k-point, with the atoms held where r²SCAN+rVV10 left them after a search in PBEsol, and corrected for its size", "program": "VASP 6.6.1, with our DFT code for the band gap and the permittivities, our DFT code for the step to the valence-band top, and pydefect 0.10.1 for the correction", "known_error": "Seven anion vacancies' levels were 0.5 eV from measured ones on average. Any check of this hybrid's levels against measurement, here or in the notes, used r²SCAN's step from the supercell's highest filled level to the valence-band top. None was repeated with the hybrid's own step, which is used here. That step is calculated in our DFT code, and is taken to be the same in VASP."}, "notes": ["Charges from +2 to −4 were calculated, in a supercell of 48 atoms whose images lie 10.7 Å apart. There, at one mean-value k-point, away from Γ, VASP relaxed 22 defect structures with PBEsol, and then, with r²SCAN+rVV10, the best at each charge that the defect held. A relaxation stops, often at its first step in the second functional, once it is predicted to gain under 4 meV more in the first or 8 meV in the second, and that gain is counted. One that runs out of steps may have up to 50 meV left. The size correction (after Kumagai and Oba) uses a static permittivity of 10.5 to 10.7 by axis. Of three sites it is on the one that is lowest at a charge of +2, by 0.06 and 0.20 eV in PBEsol. Its other charges were started only there, and on another site its levels may differ.", "Only the nearest neighbours are listed, so longer bonds may be left out.", "The remaining notes are on the crystal's structure and ground state.", "r²SCAN+rVV10 puts Cu's and Ag's filled d levels too high, so such a compound's gap is typically 0.6 to 1.1 eV too narrow, and can close."], "caution": "Some of these results are doubtful; see the notes after them.", "values": {"host_band_gap_eV": 1.51, "stable_charges": [2, 0, -1, -2], "further_charges_may_be_stable": true, "transition_levels": [{"charges": "+2/0", "above_valence_band_eV": 0.11, "below_conduction_band_eV": 1.4}, {"charges": "0/-1", "above_valence_band_eV": 1.11, "below_conduction_band_eV": 0.4}, {"charges": "-1/-2", "above_valence_band_eV": 1.14, "below_conduction_band_eV": 0.37}]}, "structure": {"cell": {"a": 14.451, "b": 4.342, "c": 6.21, "beta": 115.33}, "sites": [["Cu", "2a", 0, 0, 0], ["Cd", "2a", 0.3326, 0, 0.3168], ["Al", "2a", 0.6598, 0, 0.6341], ["Te", "2a", 0.1513, 0, 0.8802], ["Te", "2a", 0.5046, 0, 0.2199], ["Te", "2a", 0.8347, 0, 0.606]], "relaxed_in": "r²SCAN+rVV10", "starting_structure": "a calculated one, made by putting other elements into a structure from the Materials Project or the Crystallography Open Database and relaxing it with the learned potential PET-OMat"}, "ground_state": {"method": "r²SCAN+rVV10", "program": "our DFT code", "energy_above_hull_meV_per_atom": 16, "magnetic_order": "none"}, "notes_on_the_results": {"notes": ["VASP then ran HSE06 on four of the defect's structures and on the perfect cell, with the atoms held. Those are the states that were stable in r²SCAN or might become so, and the hybrid hasn't tested any other charge. The valence-band top is the perfect cell's highest level, moved by HSE06's own step from its k-point to the true top, and the gap of 1.5 eV is HSE06's by our DFT code. These values leave out spin–orbit coupling, which narrows the ground state's gap by 0.10 eV. The step from the perfect cell's highest filled level to the valence-band top is 0.51 eV, by two HSE06 runs in our DFT code on r²SCAN+rVV10's structures: the perfect supercell at its one k-point, and the crystal's own cell on a k-mesh. Having only one k-point shifts that level, usually downwards through the exact exchange, and counting the step from it cancels that error.", "As the Fermi level rises through the gap, the defect's charge goes from +2 to 0, then −1, then −2. (+2/0) lies 0.11 eV above the valence-band top and 1.40 eV below the conduction-band bottom. It takes more than one electron at once, and there the charge +1 lies at most 0.11 eV higher (which is what a free hole adds to the charge of 0), so the size of any negative U isn't known. (0/−1) lies 1.11 eV above the valence-band top and 0.40 eV below the conduction-band bottom. (−1/−2) lies 1.14 eV above the valence-band top and 0.37 eV below the conduction-band bottom.", "Counting from the valence-band top, the study from r²SCAN+rVV10's energies, in the same gap, has (0/−2) at 1.04 eV.", "At a charge of +2, its nearest Cu (at first 2.59 Å away) moves about 0.6 Å outwards, its nearest Al (at first 2.61 Å away) moves about 0.7 Å outwards, and its 2 nearest Cd (at first 2.81 Å away) move about 0.55 Å outwards. At a charge of 0, its nearest Cu (at first 2.59 Å away) moves about 0.6 Å outwards, its nearest Al (at first 2.61 Å away) moves about 0.35 Å inwards, and its 2 nearest Cd (at first 2.81 Å away) move about 0.8 Å inwards. At a charge of −1, with one unpaired electron and 53% of the atoms' spin on one Al, one Cd and one Te, one Cd atom nearby moves 1.2 Å towards the site, and then has 1 Cd at 2.83 Å, 1 Al at 2.90 Å and 3 Te at 3.03 to 3.20 Å, while one other Cd atom moves 0.6 Å towards the site. At a charge of −2, one Cd atom nearby moves 1.9 Å towards the site, and then has 1 Al at 2.66 Å, 1 Cu at 2.76 Å, 1 Cd at 2.83 Å and 1 Te at 3.03 Å, while one other Cd atom moves 1.6 Å.", "That near the valence-band top, and at so high a charge, (+2/0) may not lie in the gap at all, given the error of the correction for the cell's size.", "The charge −1 is stable by only 0.01 eV, which is within this method's error, so it may not be stable at all."]}, "run_times": {"this_property": ["Our DFT code, r²SCAN single point, 2 runs (6 atoms): 11 s (48 k-points) and 22 s (243 k-points) on 4 vCPUs (AMD EPYC).", "Our DFT code, r²SCAN single point with band energies, 3 runs (6 atoms): from 10 s (48 k-points, bands at 5 k-points) to 23 s (48 k-points, bands at 110 k-points) on 4 vCPUs (AMD EPYC), summing to 46 s.", "Our DFT code, HSE06 single point with band energies (6 atoms, 72 k-points, bands at 1 k-point): 59 s on 16 vCPUs (AMD EPYC).", "Our DFT code, r²SCAN DFPT Γ-point phonons, permittivity and Born charges with their ground state (6 atoms, 135 k-points, further k-points of its own for the field's response): 52 s on 16 vCPUs (AMD EPYC).", "pydefect, finite-size charge corrections, 27 runs: 2 to 4 s each on 4 vCPUs, summing to 67 s.", "Our DFT code, HSE06 single point of the perfect supercell for the step to the valence-band top (48 atoms, 1 k-point): 47 s on 16 vCPUs (Intel Xeon).", "Our DFT code, HSE06 single point with band edges for the step to the valence-band top (6 atoms, 120 k-points): 40 s on 16 vCPUs (Intel Xeon).", "Its runs, timed or not, include those on the perfect crystal, and the semilocal search for the defect's structures."]}}